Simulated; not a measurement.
{"formula": "PbVO3Cl", "space_group": "Pnma", "property": "Seebeck coefficient against doping and temperature", "of": {"carriers": "electrons"}, "method": {"name": "Boltzmann equation at a constant relaxation time, on HSE06's bands with spin–orbit coupling, as our own script fitted them to its levels and r²SCAN's", "program": "The DFT code and BoltzTraP2 26.3.1", "known_error": "In our only tests with gaps over 1 eV in r²SCAN, on three oxides and TiCoSb, whose gaps reach 2.2 eV, it fell short of all 14 measured coefficients, typically by a third. Our checks add no k-points between the lines that a note describes, so a value can occasionally be off by several times what they show, above all where many bands cross near an edge, as in a supercell."}, "notes": ["Each mass is that of one parabolic band with as many electrons and the same conductivity or Seebeck coefficient.", "While one sign of carrier conducts, the coefficient depends on how the relaxation time changes with energy, and not on its length. The second set of values has scattering in proportion to the density of states, which in doped crystals missed measurements by more, nearly always falling short, and sometimes had the wrong sign.", "The highest power factor is sought among the dopings of 10¹⁷ to 10²¹ per cm³ that give the coefficient the carriers' own sign, and leave the Fermi level within 0.5 eV of the gap.", "Doping only moves the Fermi level in the static crystal's bands, which is crude at 10²¹ per cm³. Phonon drag and polarons are left out, and whether the crystal can be so doped or so heated isn't calculated.", "The remaining notes are on the crystal's structure and ground state.", "In our tests on thirteen oxides of pentavalent V, the gap in r²SCAN was from 13% narrower than the measured one to 30% wider, and more often wider."], "caution": "Some of these results are doubtful; see the notes after them.", "values": {"net_doping_per_cm3": [1e+18, 1e+19, 1e+20, 1e+21], "seebeck_coefficient_microvolt_per_K": {"300 K": [-673, -475, -276, -85], "600 K": [-725, -526, -328, -129], "900 K": [-753, -555, -356, -155]}, "seebeck_coefficient_with_scattering_by_density_of_states_microvolt_per_K": {"300 K": [-658, -460, -261, -61], "600 K": [-703, -504, -305, -102], "900 K": [-731, -533, -334, -132]}, "seebeck_coefficient_by_axis_microvolt_per_K": {"a": {"300 K": [null, null, null, null], "600 K": [null, null, null, null], "900 K": [null, null, null, null]}, "b": {"300 K": [-676, -477, -279, -90], "600 K": [-732, -534, -336, -139], "900 K": [-763, -564, -366, -167]}, "c": {"300 K": [-669, -470, -272, -75], "600 K": [-710, -512, -312, -106], "900 K": [-731, -532, -333, -127]}}, "conductivity_over_relaxation_time_1e18_per_ohm_m_s": {"300 K": [0.01, 0.1, 1.0, 8.5], "600 K": [0.0077, 0.077, 0.76, 6.4], "900 K": [0.0057, 0.056, 0.56, 4.8]}, "conductivity_over_relaxation_time_by_axis_1e18_per_ohm_m_s": {"a": {"300 K": [null, null, null, null], "600 K": [null, null, null, null], "900 K": [null, null, null, null]}, "b": {"300 K": [0.019, 0.19, 1.9, 16], "600 K": [0.015, 0.15, 1.5, 13], "900 K": [0.011, 0.11, 1.1, 9.9]}, "c": {"300 K": [0.011, 0.11, 1.1, 9.1], "600 K": [0.008, 0.08, 0.78, 6.2], "900 K": [0.0054, 0.054, 0.53, 4.2]}}, "fermi_level_above_the_conduction_band_bottom_eV": {"300 K": [-0.15, -0.09, -0.03, 0.06], "600 K": [-0.35, -0.23, -0.11, 0.04], "900 K": [-0.56, -0.39, -0.2, -0.01]}, "conductivity_mass_in_electron_masses": {"300 K": [2.8, 2.8, 2.8, 3.3], "600 K": [3.7, 3.7, 3.7, 4.4], "900 K": [5.0, 5.0, 5.1, 5.9]}, "seebeck_mass_in_electron_masses": {"300 K": [4.0, 4.0, 3.9, 3.0], "600 K": [3.0, 3.0, 3.0, 2.5], "900 K": [2.5, 2.5, 2.5, 2.1]}, "highest_power_factor_over_relaxation_time_1e10_W_per_m_K2_s": {"300 K": 9.7, "600 K": 13, "900 K": 12}, "doping_at_that_power_factor_per_cm3": {"300 K": 3e+20, "600 K": 5e+20, "900 K": 6e+20}, "seebeck_coefficient_at_that_power_factor_microvolt_per_K": {"300 K": -178, "600 K": -188, "900 K": -196}, "gap_of_these_bands_eV": 3.14}, "structure": {"cell": {"a": 10.026, "b": 5.247, "c": 7.093}, "sites": [["Pb", "4c", 0.1743, 0.25, 0.1051], ["V", "4c", 0.0287, 0.25, 0.5684], ["O", "4c", 0.1404, 0.25, 0.7313], ["O", "8d", 0.0894, 0.0061, 0.3875], ["Cl", "4c", 0.3951, 0.25, 0.4461]], "relaxed_in": "r²SCAN+rVV10", "starting_structure": "a measured one from the Crystallography Open Database"}, "ground_state": {"method": "r²SCAN+rVV10", "program": "dft", "energy_above_hull_meV_per_atom": 0, "magnetic_order": "none"}, "notes_on_the_results": {"notes": ["The bands are r²SCAN's, corrected by a fit to HSE06's own levels at 38 k-points. Near the edges the fit misses a point that is left out of it by about 2 meV, on average.", "The bands have a gap of 3.14 eV, against a gap of 2.27 eV in r²SCAN with spin–orbit coupling.", "Within 0.3 eV of their bottom, the conduction bands have minima at the zone-boundary point k = (0.5, 0, 0.5) (one valley, shared by 2 bands). Here k is in the reciprocal axes of the conventional cell. Valleys with a barrier of under 15 meV between them count as one. Where two bands cross, the interpolation can make the crossing look like a valley.", "The sums count the calculated bands' states within 1.2 eV of the band edges, with BoltzTraP2's limit on the Fermi function's argument (fd._FD_XMAX) set to 60. For the second set, our script finds the mean squared velocity at each energy in bins of 0.005 meV, on up to eight randomly shifted k-meshes.", "BoltzTraP2 interpolated the bands from 265 k-points that symmetry leaves distinct, and misses further points near the edges by about 1 meV. The crystal's lattice planes lie up to 10.0 Å apart, so each k-point near a band edge was put on a line of 12 across the zone, at right angles to those planes. As a check, the sums were repeated with lines of half as many, and with a Fourier series that is smoother from one line to the next, each time with other random shifts. That changes the given tables of Seebeck coefficients and conductivities by 4% or less, with a coefficient's size taken as at least 86 μV/K and at most 500. The values along an axis are null wherever it conducts under 2% as well as the best, since the fit's errors of a few meV can exceed the bands' own dispersion along it.", "The values without an axis are for grains of all orientations side by side. It can conduct under 5% as well along a as it does at best, so the coefficient there is of little use."]}, "run_times": {"this_property": ["r²SCAN single point (24 atoms, 36 k-points): 14 s on 4 vCPUs (AMD EPYC).", "r²SCAN single point (24 atoms, 108 k-points): 11 s on 16 vCPUs (AMD EPYC).", "r²SCAN single point with band energies, 2 runs (24 atoms, 36 k-points): 13 s (bands at 46 k-points) and 15 s (bands at 64 k-points) on 16 vCPUs (AMD EPYC).", "r²SCAN single point with band energies (24 atoms, 36 k-points, bands at 16 k-points): 22 s on 4 vCPUs (AMD EPYC).", "r²SCAN+SOC single point with band energies, 6 runs (24 atoms, 36 k-points): from 19 s (bands at 11 k-points) to 71 s (bands at 62 k-points) on 16 vCPUs, summing to 4.7 min.", "Gaussian-process model of a hybrid's correction to the bands, 3 runs: 1 to 2 s each on 4 vCPUs (AMD EPYC), summing to 4 s.", "HSE06+SOC single point with band energies, 5 runs (24 atoms, 18 k-points, bands at 6 k-points, light settings): 2.6 to 5.6 min each on 32 vCPUs (Intel Xeon), summing to 20 min.", "r²SCAN+SOC single point with band energies, 3 runs (24 atoms, 36 k-points): from 54 s (bands at 53 k-points) to 2.5 min (bands at 52 k-points) on 16 vCPUs (Intel Xeon), summing to 4.7 min.", "BoltzTraP2, band interpolation and Boltzmann transport, 3 runs (24 atoms, 18 bands): from 18 s to 21 s (both of those: 265 irreducible k-points) on 4 vCPUs (AMD EPYC), summing to 58 s.", "BoltzTraP2, band interpolation and search for valleys (24 atoms, 18 bands, 113 irreducible k-points): 3 s on 4 vCPUs (AMD EPYC).", "Together these used 13 vCPU-hours."]}}